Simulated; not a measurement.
{"formula": "CsAu3S2", "space_group": "P-3m1", "property": "orbital make-up of the electronic states", "method": {"name": "r²SCAN+rVV10, with Löwdin's projections of the states", "program": "our DFT code", "known_error": "In our tests on 61 crystals, our DFT code and VASP agreed within 0.05 eV on a centre and 1 point on a share nine times in ten, but another choice of orbitals often changes a share by 10 to 60% of itself, and typically moves a centre by 0.1 eV, or by 0.3 for an early metal's d and 0.7 for a metal's p."}, "notes": ["Our DFT code projects the states on free atoms' orbitals, made orthogonal by Löwdin's method, and our own script averages over energy, so counts and shares are approximate.", "A shell's centre is the mean energy of the middle 80% of its filled states, over all its element's atoms, and its marks are the means around their 10% and 90% points. Its count includes its share of the bonds, so a formally empty shell has one too.", "Energies are from the valence-band top, and states are counted down to −12 eV, or −17 for Cs 5p and S 3p. A shell may have gaps between its marks, so its centre is a mean and needn't be a level. Weight in a distant band can pull a mark far out, and the centre too.", "The shares of the highest filled and the lowest empty state are means over any states that are degenerate with them. Those within 0.3 eV can differ, since a flatter band nearby can outweigh that state.", "The empty d shell of Cs isn't projected on, so the other atoms' shares take in part of that weight.", "These states are calculated without spin–orbit coupling, which would split Au 5d and Cs 5p.", "The remaining notes are on the crystal's structure and ground state.", "The gap in r²SCAN+rVV10 is typically 20 to 30% too narrow, by our tests.", "With spin–orbit coupling a gap in r²SCAN+rVV10 is usually too narrow, so it needn't be nearer the real one than the gap without."], "caution": "Some of these results are doubtful; see the notes after them.", "structure": {"cell": {"a": 6.218, "c": 4.984}, "sites": [["Cs", "1a", 0, 0, 0], ["Au", "3f", 0.5, 0, 0.5], ["S", "2d", "1/3", "2/3", 0.2021]], "relaxed_in": "r²SCAN+rVV10", "starting_structure": "a measured one from the Crystallography Open Database"}, "values": {"filled_shells": {"Cs 5p": {"electrons_per_atom": 6.0, "centre_eV": -8.45, "lower_mark_eV": -8.6, "upper_mark_eV": -8.1}, "Au 5d": {"electrons_per_atom": 9.6, "centre_eV": -3.36, "lower_mark_eV": -5.4, "upper_mark_eV": -1.8}, "S 3p": {"electrons_per_atom": 4.7, "centre_eV": -3.47, "lower_mark_eV": -6.2, "upper_mark_eV": -0.9}}, "shares_within_0.3_eV_of_the_valence_band_top_percent": {"Au 5d": 47, "S 3p": 27, "the rest": 25}, "shares_within_0.3_eV_of_the_conduction_band_bottom_percent": {"S 3p": 4, "Au 5d": 2, "the rest": 94}, "shares_of_the_highest_filled_state_percent": {"Au 5d": 48, "S 3p": 26, "the rest": 26}, "shares_of_the_lowest_empty_state_percent": {"S 3p": 2, "Au 5d": 1, "the rest": 96}}, "ground_state": {"method": "r²SCAN+rVV10", "program": "our DFT code", "energy_above_hull_meV_per_atom": 0, "magnetic_order": "none"}, "notes_on_the_results": {"notes": ["The highest energy at which Cs 5p holds most of the states is −8.32 eV, and the next band begins 1.65 eV above that.", "The rest of the states lies in shells that aren't named, such as most elements' outer s, or in no orbital, as between the atoms. At the conduction-band bottom it is so large that the named shells are a poor description. Most metals' empty p shells aren't projected on, so their neighbours' counts and shares take in part of that weight.", "The remaining notes are on the crystal's structure and ground state.", "Learned potentials relaxed some other structures of this formula and put them higher, and DFT didn't calculate them, so one may still be lower."]}, "run_times": {"this_property": ["Our DFT code, r²SCAN+rVV10 single point with density of states (6 atoms, 5×5×5 k-mesh, 11×11×11 k-mesh for the density of states): 8 s on 16 vCPUs (AMD EPYC)."]}}